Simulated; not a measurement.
{"formula": "Cs2ZrI5Br", "space_group": "I4mm", "property": "Bader charges", "method": {"name": "r²SCAN+rVV10, with Bader's analysis of the density", "program": "our DFT code", "known_error": "In our tests on over 100 crystals, our DFT code's and VASP's mean charges of an element differed by 0.01 e in the median, and by about 0.3 e at most, in perchlorates, where our DFT code's match a calculation with all the electrons."}, "notes": ["A Bader charge is not an oxidation state: in a salt it's usually smaller, and in an alloy it also counts how the atoms share the space.", "Our own script averages the atoms' charges, and gives any maximum of the density on a bond between two like atoms of a non-metal or metalloid to those atoms.", "The values leave out spin–orbit coupling.", "The remaining notes are on the crystal's structure and ground state.", "The gap of a halide in r²SCAN+rVV10 is typically 25 to 35% too narrow, by our tests.", "With spin–orbit coupling a gap in r²SCAN+rVV10 is usually too narrow, so it needn't be nearer the real one than the gap without."], "structure": {"cell": {"a": 8.182, "c": 11.343}, "sites": [["Cs", "4b", 0, 0.5, 0], ["Zr", "2a", 0, 0, 0.2454], ["I", "2a", 0, 0, 0.4982], ["I", "8c", 0.248, 0.248, 0.2503], ["Br", "2a", 0, 0, 0.0152]], "relaxed_in": "r²SCAN+rVV10", "starting_structure": "a calculated one from the Alexandria database"}, "values": {"mean_charges_e": {"Cs": 0.84, "Zr": 2.09, "I": -0.62, "Br": -0.66}, "mean_basin_volumes_Å3": {"Cs": 40.0, "Zr": 13.8, "I": 48.9, "Br": 41.2}}, "ground_state": {"method": "r²SCAN+rVV10", "program": "our DFT code", "energy_above_hull_meV_per_atom": 5, "magnetic_order": "none"}, "run_times": {"this_property": ["Our DFT code, r²SCAN+rVV10 single point with Bader charges (9 atoms, 5×5×5 k-mesh): 43 s on 4 vCPUs (AMD EPYC)."]}}